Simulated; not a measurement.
{"material": "amorphous SiO₂/largely crystalline HfO₂ with an oxide layer of 75% Pr and 25% Zr", "family": "dipole layers between amorphous silica and largely crystalline hafnia", "design": {"dopant": "Zr", "codopant": "Pr", "share": 75}, "added_cations_1e14_per_cm2": {"Pr": 5.44, "Zr": 1.81}, "method": "Learned potentials made this structure. NEP89 quenched the two films, and PET-MAD relaxed them, and then, with every mass set to 25 u, melted the middle of the stack at 5000 K, held it at 3200 K for 4.5 ps, cooled it to 1400 K in 9 ps and then to 100 K, and relaxed it. r²SCAN in our DFT code at 500 eV (PAW, Γ point, dipole correction) then relaxed it for up to 12 steps, towards 0.12 eV/Å. Atoms tagged 0 stayed where the potentials put them, and those tagged 2 moved as one body. The undoped stacks' and crystalline oxides' values were calculated beforehand in our DFT code, with the same PAW files. A threshold shift is the vacuum step of a blank, which is the same stack with a layer of HfO₂, less this stack's. The learned potential is poor for open 4f shells, so it melted La in place of Pr, and only the DFT relaxation tells the two apart. There Pr is trivalent, with its 4f electrons held in the core, so their levels are left out of the gap.", "check_against_measurements": "This method missed its check: for six elements, differences between mean shifts were 0.32 V off, where 0.25 was allowed and predicting no change gives 0.44. That supports a large change's direction, and not its size. The other quantities are unchecked. No measured shift was compared for Pr. No measured shift was compared for Zr.", "limits": "There is no silicon channel, gate metal or fixed charge, and the layer was put at the interface by hand. The potentials have no explicit long-range electrostatics. PET-MAD's energies favour large dipoles more than r²SCAN's do, so it probably exaggerates differences between layers. The slab's free faces can set its gap. The melt's height is fixed by an assumed volume for each oxide, which the added thickness mostly repeats.", "note": "This is one small glass. Its step scatters from glass to glass by 0.6 to 1.2 V, depending on the layer, so only the mean of many is a prediction. A state's shares are as our DFT code divides it among the atoms, and another division would give other shares.", "caution": "Some of these results are doubtful; see the notes after them.", "zero_of_the_shifts": "The blank only adds HfO₂ to HfO₂, which should shift nothing, yet its vacuum step lies 0.26 ± 0.05 V from that of the stack with no layer, for an unknown cause. So the zero of these shifts is unsure by about that much, and those from the blank were mostly more negative than the measured ones.", "threshold_shift_of_all_cells_V": {"mean": -0.411, "standard_error": 0.062, "cells": 128, "mean_from_the_stack_with_no_layer": -0.146}, "r2SCAN": {"vacuum_step_hafnia_less_silica_eV": -1.484, "slab_gap_eV": 3.955, "highest_filled_state_shares": {"O": 0.95, "Si": 0.04, "Hf": 0.0, "Pr": 0.01, "Zr": 0.0}, "lowest_empty_state_shares": {"O": 0.35, "Si": 0.0, "Hf": 0.23, "Pr": 0.02, "Zr": 0.39}, "threshold_shift_V": -0.161, "largest_force_left_eV_per_angstrom": 0.168, "dopants": {"Pr": {"effective_coordination_number": 5.94, "oxygen_bond_angstrom": 2.448, "share_of_its_oxygens_on_Si": 0.48, "share_of_its_oxygens_on_Hf": 0.61}, "Zr": {"effective_coordination_number": 5.22, "oxygen_bond_angstrom": 2.087, "share_of_its_oxygens_on_Si": 0.25, "share_of_its_oxygens_on_Hf": 0.75}}, "Si_O_Si_bridges": 39, "oxygens_on_one_Si": 18, "O_O_bonds": 0}, "structure_from_the_learned_potentials": {"cell_angstrom": [10.5, 10.5, 29.0], "elements": "O Si Si O O Si Si O O Si O O Si O O O O O Si O O O O O O O O O Si O O Si O O O Si Si O O O Si O O O Si O O Si O O Si Si Si O Si O O O O Si O O Si Si Si O Si Si O O O O O O Hf O Hf Hf O O O O Hf Hf O Hf O O O O O O Hf Hf O O Hf Hf O O Hf O O Hf Hf O O O O Hf Hf O O Hf O O Hf O O O O O Hf O O Hf O Hf O Hf O O O O Hf O O O Hf O O O O Hf Pr O O O Pr O O O O O Zr O Pr Pr O O Pr O Zr Pr O", "tags": "011101000001011010001111010101010000000011110111101000111001010111011001112211222121221112221211221122122221111211211122121212111222221211221121111111111111111111111", "positions_angstrom": [[0.079, 10.281, 7.473], [6.437, 1.806, 14.639], [8.572, 4.765, 10.707], [1.216, 6.426, 9.944], [1.404, 2.57, 7.269], [6.902, 3.302, 8.922], [5.028, 10.358, 6.837], [2.867, 2.865, 5.159], [10.083, 4.404, 7.493], [9.795, 4.608, 5.881], [2.537, 8.238, 8.241], [10.079, 4.792, 11.284], [1.362, 2.436, 5.648], [8.738, 7.767, 16.636], [6.264, 1.948, 9.573], [9.0, 10.304, 5.314], [5.381, 7.06, 10.739], [5.268, 10.115, 8.416], [1.043, 3.939, 8.069], [8.203, 4.44, 5.53], [8.616, 9.265, 9.134], [5.11, 4.571, 11.764], [3.852, 0.948, 10.067], [0.851, 8.907, 10.014], [4.459, 1.349, 6.534], [9.646, 9.571, 11.968], [0.972, 0.906, 5.257], [1.492, 0.327, 11.625], [0.024, 10.211, 5.835], [2.857, 0.192, 15.381], [4.045, 9.175, 6.304], [5.162, 5.511, 10.393], [6.815, 3.069, 7.313], [0.403, 8.743, 5.314], [2.076, 5.134, 7.674], [9.358, 0.05, 8.525], [3.682, 5.298, 7.896], [0.218, 3.483, 5.121], [10.279, 6.094, 5.431], [7.656, 1.917, 5.194], [6.357, 4.268, 12.804], [2.096, 4.59, 11.899], [6.963, 2.732, 15.846], [1.212, 3.734, 9.656], [0.621, 7.326, 6.054], [3.779, 5.361, 9.517], [1.615, 2.653, 16.369], [5.391, 0.588, 9.74], [5.851, 10.03, 10.877], [2.228, 7.192, 5.844], [1.988, 7.607, 14.117], [4.264, 2.882, 6.005], [7.805, 0.562, 6.059], [8.265, 0.832, 7.604], [0.246, 10.175, 10.876], [8.376, 3.6, 9.545], [6.11, 4.656, 9.354], [6.435, 10.212, 6.055], [4.238, 3.925, 7.262], [1.076, 5.016, 10.765], [4.31, 6.599, 7.142], [7.729, 4.225, 11.988], [3.308, 7.849, 6.852], [3.535, 1.101, 14.208], [1.13, 7.714, 8.944], [10.064, 0.748, 9.841], [7.058, 3.302, 5.742], [9.758, 8.786, 13.437], [6.476, 5.376, 13.978], [5.545, 3.432, 5.125], [0.199, 7.421, 7.639], [9.697, 5.945, 15.08], [1.316, 5.159, 16.394], [8.378, 7.919, 13.53], [4.134, 3.881, 22.354], [0.252, 3.884, 23.828], [9.171, 9.14, 19.042], [5.686, 9.35, 19.726], [5.55, 5.636, 21.871], [3.02, 5.631, 22.065], [2.694, 0.38, 23.876], [7.158, 5.37, 16.75], [6.798, 2.13, 23.454], [3.613, 5.713, 19.539], [8.271, 5.631, 22.066], [6.799, 9.13, 23.454], [2.344, 10.453, 17.979], [4.28, 0.367, 20.176], [4.602, 2.187, 17.834], [7.943, 7.379, 23.878], [5.503, 3.884, 23.826], [5.547, 2.134, 21.868], [8.583, 2.115, 19.493], [1.549, 9.128, 23.455], [6.127, 10.368, 16.878], [0.459, 8.465, 18.233], [1.549, 5.63, 23.456], [4.135, 7.381, 22.355], [1.583, 8.023, 15.665], [1.898, 7.098, 20.208], [1.548, 2.13, 23.454], [0.253, 0.384, 23.827], [6.388, 7.959, 15.517], [9.386, 3.881, 22.354], [9.385, 7.382, 22.354], [0.252, 7.385, 23.83], [0.298, 2.135, 21.87], [6.878, 3.288, 18.881], [1.802, 4.536, 19.204], [0.395, 5.923, 19.905], [5.858, 3.84, 17.025], [3.021, 9.13, 22.066], [4.244, 4.452, 15.891], [0.083, 6.894, 16.545], [7.944, 0.38, 23.876], [5.144, 5.514, 18.278], [4.205, 0.383, 17.005], [4.271, 3.869, 20.245], [2.693, 7.378, 23.878], [3.02, 2.133, 22.065], [9.375, 7.247, 20.178], [8.27, 9.132, 22.066], [7.643, 9.58, 15.898], [2.695, 3.88, 23.879], [4.378, 7.586, 20.179], [9.384, 0.382, 22.353], [9.978, 5.541, 18.094], [7.804, 6.475, 15.064], [9.286, 3.943, 20.194], [4.134, 0.382, 22.353], [5.502, 0.385, 23.826], [0.3, 5.635, 21.871], [8.271, 2.132, 22.064], [5.502, 7.384, 23.829], [0.691, 3.772, 17.713], [0.299, 9.134, 21.87], [2.901, 6.915, 17.91], [8.885, 10.267, 17.425], [6.799, 5.63, 23.455], [5.549, 9.134, 21.871], [7.279, 8.327, 19.135], [2.576, 6.074, 14.316], [7.945, 3.88, 23.878], [5.272, 2.124, 19.766], [4.408, 6.95, 16.116], [9.817, 2.323, 17.972], [6.118, 2.752, 13.356], [9.406, 0.323, 20.133], [3.618, 9.216, 11.41], [4.433, 9.061, 18.085], [4.871, 1.437, 15.132], [9.79, 9.733, 14.76], [3.924, 0.558, 12.785], [6.815, 0.74, 19.664], [2.479, 4.189, 15.051], [2.721, 2.49, 13.888], [0.614, 0.312, 16.471], [7.539, 8.288, 10.867], [0.629, 7.883, 13.248], [7.292, 0.477, 14.445], [2.72, 2.372, 11.4], [3.258, 8.375, 13.524], [2.529, 8.602, 18.914], [7.552, 5.832, 19.097], [8.192, 6.246, 10.288]]}, "structure_after_r2SCAN": {"cell_angstrom": [10.5, 10.5, 29.0], "elements": "O Si Si O O Si Si O O Si O O Si O O O O O Si O O O O O O O O O Si O O Si O O O Si Si O O O Si O O O Si O O Si O O Si Si Si O Si O O O O Si O O Si Si Si O Si Si O O O O O O Hf O Hf Hf O O O O Hf Hf O Hf O O O O O O Hf Hf O O Hf Hf O O Hf O O Hf Hf O O O O Hf Hf O O Hf O O Hf O O O O O Hf O O Hf O Hf O Hf O O O O Hf O O O Hf O O O O Hf Pr O O O Pr O O O O O Zr O Pr Pr O O Pr O Zr Pr O", "tags": "011101000001011010001111010101010000000011110111101000111001010111011001112211222121221112221211221122122221111211211122121212111222221211221121111111111111111111111", "positions_angstrom": [[0.079, 10.281, 7.473], [6.35, 1.978, 14.641], [8.512, 4.895, 10.578], [1.201, 6.495, 9.998], [1.404, 2.57, 7.269], [6.927, 3.302, 8.908], [5.028, 10.358, 6.837], [2.867, 2.865, 5.159], [10.083, 4.404, 7.493], [9.795, 4.608, 5.881], [2.537, 8.238, 8.241], [9.972, 4.872, 11.269], [1.362, 2.436, 5.648], [8.339, 7.959, 16.588], [6.373, 1.929, 9.576], [9.0, 10.304, 5.314], [5.4, 6.997, 10.723], [5.268, 10.115, 8.416], [1.043, 3.939, 8.069], [8.203, 4.44, 5.53], [8.666, 9.263, 9.135], [4.938, 4.48, 11.683], [3.892, 1.097, 9.916], [0.891, 9.002, 10.013], [4.459, 1.349, 6.534], [9.588, 9.833, 11.908], [0.972, 0.906, 5.257], [1.508, 0.504, 11.495], [0.024, 10.211, 5.835], [2.622, 0.501, 15.194], [4.045, 9.175, 6.304], [5.121, 5.477, 10.357], [6.815, 3.069, 7.313], [0.403, 8.743, 5.314], [2.076, 5.134, 7.674], [9.358, 0.05, 8.525], [3.682, 5.298, 7.896], [0.218, 3.483, 5.121], [10.279, 6.094, 5.431], [7.656, 1.917, 5.194], [6.239, 4.34, 12.7], [1.881, 4.658, 12.07], [6.738, 2.99, 15.807], [1.206, 3.816, 9.692], [0.621, 7.326, 6.054], [3.727, 5.341, 9.517], [1.297, 2.97, 15.835], [5.422, 0.634, 9.698], [5.787, 10.066, 10.851], [2.228, 7.192, 5.844], [1.825, 7.905, 13.826], [4.264, 2.882, 6.005], [7.805, 0.562, 6.059], [8.265, 0.832, 7.604], [0.233, 10.312, 10.823], [8.388, 3.645, 9.508], [6.07, 4.623, 9.331], [6.435, 10.212, 6.055], [4.238, 3.925, 7.262], [0.978, 5.09, 10.811], [4.31, 6.599, 7.142], [7.562, 4.473, 11.83], [3.308, 7.849, 6.852], [3.475, 1.269, 14.037], [1.107, 7.76, 8.953], [10.049, 0.848, 9.771], [7.058, 3.302, 5.742], [9.57, 8.878, 13.267], [6.245, 5.52, 13.795], [5.545, 3.432, 5.125], [0.199, 7.421, 7.639], [9.376, 6.42, 14.761], [1.011, 5.5, 15.836], [8.142, 8.092, 13.129], [3.98, 4.29, 22.01], [0.098, 4.293, 23.484], [9.007, 9.526, 18.959], [5.386, 9.695, 19.216], [5.395, 6.045, 21.527], [2.865, 6.04, 21.722], [2.539, 0.789, 23.533], [6.94, 5.629, 16.405], [6.643, 2.539, 23.11], [3.364, 6.077, 19.211], [8.117, 6.041, 21.722], [6.644, 9.539, 23.11], [1.996, 10.909, 17.791], [4.159, 0.766, 19.737], [4.356, 2.608, 17.562], [7.789, 7.789, 23.534], [5.348, 4.293, 23.482], [5.392, 2.543, 21.525], [8.41, 2.53, 19.15], [1.394, 9.538, 23.112], [5.814, 10.587, 17.2], [0.187, 8.888, 17.873], [1.394, 6.039, 23.113], [3.981, 7.79, 22.011], [1.509, 8.258, 15.395], [1.633, 7.382, 19.892], [1.394, 2.539, 23.11], [0.098, 0.793, 23.484], [6.072, 8.267, 15.312], [9.231, 4.29, 22.01], [9.23, 7.792, 22.01], [0.097, 7.795, 23.486], [0.143, 2.544, 21.527], [6.689, 3.785, 18.6], [1.605, 4.849, 18.761], [0.146, 6.114, 19.545], [5.494, 4.236, 16.713], [2.866, 9.539, 21.722], [3.914, 4.759, 15.528], [-0.179, 7.301, 16.196], [7.789, 0.789, 23.533], [4.873, 5.959, 17.88], [3.804, 0.748, 16.909], [4.088, 4.28, 19.916], [2.539, 7.787, 23.535], [2.866, 2.542, 21.721], [9.241, 7.593, 19.828], [8.116, 9.541, 21.722], [7.268, 9.78, 16.081], [2.54, 4.289, 23.536], [4.144, 7.99, 19.805], [9.23, 0.791, 22.009], [9.783, 5.884, 17.683], [7.455, 6.792, 14.805], [9.191, 4.387, 19.846], [3.979, 0.791, 22.009], [5.347, 0.794, 23.483], [0.145, 6.045, 21.528], [8.116, 2.541, 21.72], [5.347, 7.793, 23.486], [0.509, 4.135, 17.214], [0.144, 9.543, 21.526], [2.494, 7.17, 17.618], [8.681, 10.585, 17.305], [6.644, 6.039, 23.112], [5.394, 9.543, 21.527], [7.097, 8.746, 18.914], [2.549, 6.441, 13.94], [7.79, 4.289, 23.535], [5.187, 2.565, 19.44], [3.956, 7.279, 15.821], [9.646, 2.679, 17.593], [6.173, 2.818, 13.27], [9.309, 0.792, 19.854], [3.491, 9.44, 11.195], [3.941, 9.289, 17.643], [4.792, 1.486, 15.027], [9.664, 9.578, 14.729], [3.928, 0.744, 12.621], [6.748, 1.267, 19.418], [2.206, 4.514, 14.46], [2.823, 2.71, 13.653], [0.294, 0.7, 16.229], [7.445, 8.303, 10.77], [0.436, 7.98, 12.992], [7.255, 0.66, 14.623], [2.803, 2.518, 11.288], [3.038, 8.776, 13.284], [2.15, 8.896, 18.608], [7.405, 6.295, 18.554], [8.243, 6.339, 10.02]]}, "notes_on_the_results": {"known_limit": "Where our DFT code holds a lanthanide's 4f shell in the core, it uses pslibrary's PAW files with an added f projector. That projector was set by agreement with VASP, so a repeat in VASP isn't wholly independent. "}, "run_times": ["melt and quench of 2 cells with the learned potential PET-MAD, 64 runs (165 atoms): 2,134 to 5,197 s each on 4 vCPUs (AMD EPYC, Intel Xeon).", "r²SCAN relaxation in our DFT code, 128 runs (165 atoms): 143 to 984 s each on 16 vCPUs (AMD EPYC, Intel Xeon).", "HSE06 single point in our DFT code, 4 runs (165 atoms): 661 to 1,002 s each on 16 vCPUs (AMD EPYC, Intel Xeon)."]}